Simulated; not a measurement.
{"material": "amorphous Si₄₂Ti₃₂Ge₂₆ oxide", "nominal_atomic_percent": {"Ge": 8.67, "O": 66.67, "Si": 14.0, "Ti": 10.67}, "how_its_cells_were_made": "The learned potential PET-MAD-S 1.6 cooled 6 melts of about 100 atoms (starting temperature 3900 to 4200 K) at 86 to 93 K/ps, with its pressure corrected to DFT's, to 45% of their starting temperature, and then to 300 K in a few ps. VASP, in r²SCAN+rVV10 without spin, then relaxed each glass's atoms and volume at 0 K. Springs kept the hot anions from pairing. So fast a quench leaves more disorder than a real glass has, and the composition may really crystallise or unmix.", "cell": "Number 3 of 6. One cell's values scatter about the glass's.", "atoms_in_the_cell": {"Ge": 8, "O": 64, "Si": 14, "Ti": 10}, "structure": {"method": "A learned potential's quench, last relaxed in r²SCAN+rVV10 by our DFT code.", "cubic_cell_side_angstrom": 11.162, "positions_angstrom": {"Ge": [[6.61, 9.33, 9.58], [2.4, 7.54, 10.37], [5.38, 2.61, 2.33], [9.72, 2.6, 0.53], [5.79, 6.83, 8.25], [10.74, 5.62, 3.16], [8.25, 6.19, 9.75], [4.31, 1.57, 10.14]], "O": [[5.94, 2.84, 3.94], [9.81, 7.56, 5.92], [0.67, 7.47, 10.53], [1.51, 1.97, 8.95], [3.47, 9.85, 6.65], [4.45, 3.88, 1.52], [9.71, 5.45, 9.21], [0.81, 8.95, 6.02], [6.88, 10.09, 11.1], [3.47, 0.82, 0.36], [9.67, 10.1, 6.62], [10.33, 0.96, 8.67], [1.03, 1.65, 3.83], [7.77, 8.52, 2.51], [3.1, 5.68, 4.82], [6.85, 2.87, 1.35], [8.72, 7.45, 10.82], [10.28, 9.24, 1.27], [11.16, 3.95, 3.18], [3.86, 0.91, 8.6], [10.74, 3.07, 10.42], [6.0, 1.35, 10.36], [3.35, 6.05, 10.59], [7.17, 5.12, 10.63], [5.28, 7.48, 6.72], [3.03, 7.79, 3.12], [2.62, 8.03, 8.71], [4.32, 3.63, 5.98], [3.84, 1.65, 2.97], [9.27, 5.75, 4.04], [8.63, 1.59, 10.62], [7.42, 6.54, 5.6], [5.8, 7.79, 4.09], [7.51, 6.56, 8.22], [3.95, 3.29, 10.1], [10.62, 1.77, 1.75], [8.34, 0.15, 1.88], [5.63, 7.88, 9.68], [8.77, 3.15, 8.35], [5.24, 8.12, 1.64], [0.64, 1.28, 6.48], [0.12, 3.89, 8.02], [7.84, 0.72, 8.1], [2.67, 5.0, 7.48], [9.09, 4.09, 1.18], [2.92, 8.59, 0.49], [0.82, 6.56, 3.96], [1.26, 10.57, 8.29], [7.1, 9.23, 5.94], [5.83, 10.2, 8.26], [1.74, 4.37, 10.16], [9.39, 5.01, 6.55], [10.03, 9.55, 4.1], [5.66, 0.72, 1.79], [3.65, 10.17, 2.37], [8.15, 9.17, 8.74], [10.54, 6.33, 1.6], [5.64, 0.92, 6.11], [5.09, 5.32, 8.59], [1.78, 2.98, 1.51], [2.38, 5.52, 2.14], [3.07, 1.24, 5.52], [1.74, 3.52, 5.49], [6.82, 6.05, 2.23]], "Si": [[1.61, 1.9, 5.34], [2.38, 6.38, 3.54], [2.95, 4.51, 5.96], [4.02, 0.46, 1.85], [0.61, 2.59, 2.58], [10.4, 9.04, 5.6], [0.77, 3.34, 9.41], [3.71, 8.61, 1.9], [6.44, 7.59, 2.61], [0.65, 0.89, 8.06], [9.76, 4.39, 7.98], [8.99, 6.22, 5.56], [6.42, 7.81, 5.58], [8.88, 1.63, 8.89]], "Ti": [[8.0, 10.21, 7.27], [7.36, 4.64, 1.17], [3.46, 4.79, 9.13], [9.08, 9.77, 2.52], [4.61, 11.11, 7.28], [1.99, 9.2, 7.39], [2.81, 4.33, 0.85], [10.38, 7.66, 0.42], [4.71, 2.09, 5.11], [7.11, 0.63, 0.53]]}}, "density": {"method": "The volume that VASP's r²SCAN+rVV10 gave after the learned potential's quench.", "known_error": "It was 4% from the measured density (root mean square) in 45 oxide glasses and dense films.", "g_per_cm3": 2.96}, "thermal_conductivity": {"method": "Calculated by the harmonic theory of Allen and Feldman, in r²SCAN+rVV10 without spin, by our plane-wave PAW DFT code. That relaxed the cell's atoms again at its volume, to 0.003 eV/Å, and found its force constants by perturbation theory, at 500 eV and Γ. They were interpolated to 4×4×4 wavevectors, with the long-ranged forces of the Born charges. A mode's diffusivity sums its couplings to the others by the heat flux, and we gave that sum's delta function a Gaussian's standard deviation of 1.4 meV, which is four spacings of the lower half of the modes. The modes have Bose–Einstein statistics, and the structure is frozen at every temperature. Anharmonicity, the long free paths of sound waves, any electrons' heat and a film's interfaces are left out.", "known_error": "It usually reads low, and it failed its check on films. For about 55 bulk oxide glasses at room temperature, it gave a median 0.8 of the measured value, and 0.65 to 1.1 for eight in ten. About a quarter of those were measured as diffusivities, which we multiplied by our own heat capacities. For 19 oxide and nitride films the median was 0.8 too, but that range was 0.5 to 1.6, and it predicted the changes between one laboratory's films no better than assuming none. In–Zn and In–Ga–Zn oxides read 0.45 to 0.75, and no oxide of Hf or Zr could be checked. Other temperatures are nearly unchecked, and the cold values can be much lower still, as Si₃N₄'s was at 100 K.", "cautions": ["Some of these results are doubtful; see the notes after them."], "at_300_k_w_per_m_k": 0.792, "along_x_y_and_z_at_300_k_w_per_m_k": [0.69, 0.746, 0.94], "by_temperature_w_per_m_k": {"100 K": 0.443, "150 K": 0.584, "200 K": 0.677, "250 K": 0.742, "300 K": 0.792, "400 K": 0.86, "500 K": 0.902, "600 K": 0.929}, "notes_on_the_results": {"cautions": ["In this cell, some interpolated modes away from Γ are imaginary, and are left out."]}}, "dielectric_response": {"method": "Perturbation theory in r²SCAN+rVV10 by our DFT code, on a shifted 2×2×2 mesh, with the ions' part from the harmonic modes at Γ. One soft mode can dominate that part in a cell.", "known_error": "These weren't themselves checked against measurements. In 356 oxide cells both constants were a median 2% above those of a method in VASP, whose static constant erred by about 25% against measured oxides. That one was 1.6 to 1.8 times too high for five of nine films with much La or Zr, and only 0.4 to 0.6 of the four highest measured constants, those of Nb₂O₅, SrTa₂O₆, LaLuO₃ and a bismuth borate.", "electronic_dielectric_constant": 2.9, "static_dielectric_constant": 7.09, "mean_born_charges_e": {"Ge": 3.56, "O": -1.87, "Si": 3.55, "Ti": 4.15}}, "run_times": ["r²SCAN+rVV10 relaxation, perturbation theory with a field and Allen–Feldman sums in our DFT code (96 atoms): 502 s on 16 vCPUs (AMD EPYC)."]}